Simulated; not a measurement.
{"formula": "ScAgSi", "space_group": "Pnma", "property": "optical response and colour of a metal", "method": {"name": "r²SCAN", "program": "dft", "known_error": "In our tests on 21 metals, its reflectance near 633 nm missed the measured one by 4 percentage points in the median, but by 19 to 28 in copper, TiN and AuAl₂, and in an earlier test by 38 in VN."}, "notes": ["The spectrum is that of independent particles, without local fields or spin–orbit coupling. The free electrons' damping isn't calculated, but taken as 0.1 eV. The transitions between bands are smeared by 0.1 eV, and their lifetimes, which would smooth peaks and dips, are left out.", "A reflectance is a flat surface's at normal incidence, and the colour is that of its mirror reflection in daylight. They and ε are means over polarisations. The film is free-standing and has that mean ε, and the sunlight is AM1.5G. The sphere is far smaller than the wavelength, and a value for a range is a mean over photon energy.", "r²SCAN puts the filled d bands of Ag too high, so any transitions from them begin too low, in a true metal by some tenths of an eV."], "caution": "Some of these results are doubtful; see the notes after them.", "structure": {"cell": {"a": 6.772, "b": 4.024, "c": 7.791}, "sites": [["Sc", "4c", 0.0296, 0.25, 0.1798], ["Ag", "4c", 0.142, 0.25, 0.5577], ["Si", "4c", 0.2466, 0.25, 0.8728]], "relaxed_in": "r²SCAN", "starting_structure": "a calculated one, made by putting other elements into a structure from the Materials Project or the Crystallography Open Database and relaxing it with the learned potential PET-OMat"}, "values": {"unscreened_plasma_energy_of_free_electrons_eV": null, "polarisation_of_plasmon_and_onset": "none, as they are those of the mean ε", "lowest_plasmon_eV": null, "interband_onset_eV": null, "reflectance_percent": {"450 nm": 48, "550 nm": 53, "633 nm": 57, "650 nm": 57}, "permittivity_at_633_nm": {"ε1": 3.3, "ε2": 27}, "interband_ε2": {"0.5 eV": 17, "0.75 eV": 18, "1 eV": 23, "1.25 eV": 27, "1.5 eV": 30, "2 eV": 27, "3 eV": 14, "5 eV": 8.1}, "colour_CIELAB": {"L*": 78, "a*": 1, "b*": 5, "C*": 5}, "sunlight_absorbed_by_an_opaque_piece_percent": 47, "daylight_through_a_10_nm_film_percent": 21, "width_of_hyperbolic_range_eV": 0.0, "absorption_of_a_small_sphere_in_water_um2_per_um3": {"400 to 700 nm": 14, "700 to 1350 nm": 3.1}, "mean_interband_ε2_from_800_to_2500_nm": 23}, "ground_state": {"method": "r²SCAN", "program": "dft", "energy_above_hull_meV_per_atom": 29, "magnetic_order": "none"}, "notes_on_the_results": {"notes": ["In this method it is a semimetal, whose few free carriers depend on how the Fermi level is smeared. Their plasma energy comes out about 1.2 eV (0.7 along a, 1.6 along b and 1.0 along c), which is too rough to count as a value, and the plasmon gets none either.", "Up to 8 eV, the mean ε₂ of the transitions between bands has a local peak of 30 at 1.6 eV. It is already over 1 at 0.3 eV, the lowest energy that is looked at, so no onset is given.", "At 633 nm, depending on the polarisation, it reflects 56% along a, 53% along b and 62% along c, a contrast of 9 points.", "The absorption of a small sphere of it in water has no strong, clear peak between 0.5 and 5 eV, but rises to 57 μm² per μm³ by 5 eV. The sphere's plasmon needs ε₁ near −3.5 and a small ε₂.", "From 1.96 eV to 3.99 eV, ε₁ is negative for one polarisation and positive for another, and that is the widest of several such stretches. But to count as hyperbolic it has to be larger in size than ε₂ in both, and no such range is 0.05 eV wide. Within that stretch it comes nearest at 2.93 eV, where ε is 3.9 + 13i along a, 0.14 + 14i along b and −4.3 + 15i along c.", "The remaining notes are on the crystal's structure and ground state.", "Another structure of this formula, one built by analogy with a form of ScAgGe, in space group P-62m, lies 14 meV per atom below the crystal."]}, "run_times": {"this_property": ["r²SCAN single point with independent-particle optics (12 atoms, 280 k-points, 140-point k-mesh for the optics, 152 bands, k·p interpolation between the k-points): 2.4 min on 4 vCPUs (Intel Xeon)."]}}